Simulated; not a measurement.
{"material": "amorphous SiO₂/largely crystalline HfO₂ with an oxide layer of 75% Ge and 25% Th", "family": "dipole layers between amorphous silica and largely crystalline hafnia", "design": {"dopant": "Ge", "codopant": "Th", "share": 25}, "added_cations_1e14_per_cm2": {"Ge": 5.44, "Th": 1.81}, "method": "Learned potentials made this structure. NEP89 quenched the two films, and PET-MAD relaxed them, and then, with every mass set to 25 u, melted the middle of the stack at 5000 K, held it at 3200 K for 4.5 ps, cooled it to 1400 K in 9 ps and then to 100 K, and relaxed it. r²SCAN at 500 eV (PAW, Γ point, dipole correction) then relaxed it for up to 12 steps, towards 0.12 eV/Å. Atoms tagged 0 stayed where the potentials put them, and those tagged 2 moved as one body. The undoped stacks' and crystalline oxides' values were calculated beforehand in the DFT code, with the same PAW files. A threshold shift is the vacuum step of a blank, which is the same stack with a layer of HfO₂, less this stack's.", "check_against_measurements": "This method missed its check: for six elements, differences between mean shifts were 0.32 V off, where 0.25 was allowed and predicting no change gives 0.44. That supports a large change's direction, and not its size. The other quantities are unchecked. No measured shift was compared for Ge. No measured shift was compared for Th.", "limits": "There is no silicon channel, gate metal or fixed charge, and the layer was put at the interface by hand. The potentials have no explicit long-range electrostatics. PET-MAD's energies favour large dipoles more than r²SCAN's do, so it probably exaggerates differences between layers. The slab's free faces can set its gap. The melt's height is fixed by an assumed volume for each oxide, which the added thickness mostly repeats.", "note": "This is one small glass. Its step scatters from glass to glass by 0.6 to 1.2 V, depending on the layer, so only the mean of many is a prediction. A state's shares are as the DFT code divides it among the atoms, and another division would give other shares.", "zero_of_the_shifts": "The blank only adds HfO₂ to HfO₂, which should shift nothing, yet its vacuum step lies 0.26 ± 0.05 V from that of the stack with no layer, for an unknown cause. So the zero of these shifts is unsure by about that much, and those from the blank were mostly more negative than the measured ones. This layer's mean shift is negative from the blank and positive from the stack with no layer, so the calculation doesn't show which way it moves a threshold.", "threshold_shift_of_all_cells_V": {"mean": -0.106, "standard_error": 0.07, "cells": 124, "mean_from_the_stack_with_no_layer": 0.166}, "r2SCAN": {"vacuum_step_hafnia_less_silica_eV": -1.328, "slab_gap_eV": 3.609, "highest_filled_state_shares": {"O": 0.94, "Si": 0.0, "Hf": 0.06, "Ge": 0.0, "Th": 0.0}, "lowest_empty_state_shares": {"O": 0.61, "Si": 0.03, "Hf": 0.08, "Ge": 0.27, "Th": 0.01}, "threshold_shift_V": -0.312, "largest_force_left_eV_per_angstrom": 0.069, "dopants": {"Ge": {"effective_coordination_number": 3.88, "oxygen_bond_angstrom": 1.757, "share_of_its_oxygens_on_Si": 0.35, "share_of_its_oxygens_on_Hf": 0.35}, "Th": {"effective_coordination_number": 5.84, "oxygen_bond_angstrom": 2.346, "share_of_its_oxygens_on_Si": 0.0, "share_of_its_oxygens_on_Hf": 0.73}}, "Si_O_Si_bridges": 44, "oxygens_on_one_Si": 8, "O_O_bonds": 0}, "HSE06_on_that_structure": {"vacuum_step_hafnia_less_silica_eV": -1.421, "slab_gap_eV": 4.71}, "structure_from_the_learned_potentials": {"cell_angstrom": [10.5, 10.5, 29.0], "elements": "O O Si O Si O Si O O O O Si O Si O O Si O O O O O O Si O O O O Si O O O Si Si Si O O Si O O Si O Si O O Si Si O O Si O Si Si O Si Si O O O O O O O O O O O Si O O Si Si O O Hf Hf O O O Hf Hf O O O O Hf Hf O Hf O Hf Hf O O O O O O O Hf Hf O O O O O O O O O Hf Hf O O O Hf Hf O O Hf O Hf O O O O Hf O Hf Hf O Hf Hf O O O O O Hf O Hf O O O Ge O O O O O Ge O Ge O Ge O O O Th O O O Ge O O Th O Ge", "tags": "000011001110110101010000001100001000010110110011101011110100011001001010111221221112122122212111212211112111122112121222212221112221122212121221111111111111111111111111", "positions_angstrom": [[2.664, 7.051, 7.332], [5.564, 3.476, 7.803], [6.219, 0.589, 6.833], [2.446, 10.055, 8.743], [3.627, 6.508, 11.212], [6.323, 1.783, 10.346], [6.163, 3.412, 6.302], [1.375, 8.033, 5.299], [6.906, 8.156, 12.092], [6.92, 6.419, 10.075], [0.066, 7.505, 11.988], [8.824, 4.387, 7.12], [2.889, 7.672, 12.049], [0.818, 1.993, 12.949], [7.292, 1.156, 7.945], [0.244, 5.322, 10.584], [5.41, 6.345, 5.809], [3.98, 7.044, 9.714], [6.736, 7.254, 5.5], [8.908, 1.29, 10.066], [0.376, 8.959, 7.55], [8.032, 5.595, 7.8], [9.531, 3.603, 8.361], [0.558, 3.048, 8.383], [3.46, 4.846, 8.381], [6.916, 9.828, 6.098], [10.074, 1.928, 13.928], [8.932, 9.984, 11.994], [0.179, 8.973, 5.952], [4.008, 6.889, 5.115], [3.392, 2.081, 8.403], [5.607, 4.732, 5.485], [1.383, 4.265, 11.004], [7.649, 8.38, 6.29], [3.836, 6.4, 8.258], [9.908, 4.815, 5.98], [5.872, 1.86, 5.836], [7.358, 9.657, 11.776], [5.21, 6.528, 7.408], [1.326, 7.641, 9.634], [9.872, 0.288, 10.933], [7.77, 8.082, 7.901], [6.599, 6.629, 11.656], [9.279, 7.197, 9.683], [9.162, 8.438, 5.653], [3.307, 0.58, 7.781], [7.958, 6.807, 8.872], [0.545, 1.065, 11.671], [1.155, 3.49, 12.402], [0.934, 4.253, 5.874], [2.73, 5.151, 11.168], [4.21, 3.451, 8.667], [7.412, 0.916, 9.553], [1.237, 8.844, 14.124], [1.138, 9.112, 8.943], [5.402, 2.626, 11.341], [0.987, 2.714, 5.253], [4.719, 3.617, 10.244], [1.383, 4.032, 7.404], [1.86, 5.415, 5.241], [4.829, 0.07, 7.529], [1.278, 3.13, 9.829], [7.082, 9.93, 10.18], [2.594, 0.757, 6.326], [7.766, 3.491, 6.321], [1.761, 4.976, 18.428], [0.278, 0.039, 5.445], [2.464, 6.873, 5.712], [5.064, 6.206, 11.905], [0.528, 1.597, 7.634], [0.125, 6.927, 10.486], [1.073, 1.298, 6.104], [0.326, 0.066, 16.479], [2.995, 0.044, 15.999], [8.268, 5.297, 19.816], [2.346, 8.719, 23.465], [0.875, 8.722, 22.071], [9.892, 8.709, 18.43], [8.846, 8.73, 21.864], [2.348, 1.718, 23.464], [8.434, 8.585, 19.794], [2.232, 10.448, 19.962], [7.109, 8.543, 18.227], [1.2, 10.471, 23.885], [5.919, 10.0, 16.408], [2.347, 5.216, 23.462], [10.263, 3.469, 22.349], [4.683, 1.312, 17.88], [7.6, 5.221, 23.449], [3.645, 6.968, 23.834], [5.01, 6.97, 22.359], [3.491, 1.598, 19.684], [3.644, 10.469, 23.839], [1.826, 8.823, 18.141], [7.483, 0.112, 19.723], [3.487, 7.637, 15.791], [8.846, 1.72, 21.867], [7.391, 3.451, 19.838], [0.878, 5.218, 22.066], [5.008, 10.47, 22.361], [3.532, 5.411, 19.622], [0.998, 6.974, 16.516], [4.78, 0.008, 20.209], [2.127, 6.984, 19.889], [3.592, 8.724, 21.878], [5.534, 5.844, 15.021], [9.894, 6.822, 20.162], [4.143, 3.478, 20.047], [7.95, 6.826, 15.613], [6.122, 8.721, 22.065], [5.011, 3.469, 22.358], [9.744, 1.642, 15.834], [1.76, 1.962, 18.628], [6.124, 1.718, 22.072], [7.758, 1.467, 15.165], [10.265, 6.97, 22.347], [3.266, 8.663, 19.81], [8.897, 6.973, 23.817], [6.454, 10.468, 23.883], [7.599, 8.721, 23.45], [8.85, 5.222, 21.864], [0.648, 7.042, 18.508], [1.2, 3.47, 23.885], [8.895, 10.473, 23.827], [3.596, 1.717, 21.878], [4.182, 5.714, 17.74], [0.625, 10.496, 18.592], [4.482, 8.794, 18.265], [7.602, 1.719, 23.454], [10.262, 10.473, 22.351], [3.644, 3.465, 23.834], [5.955, 10.152, 18.516], [8.524, 1.863, 19.856], [6.124, 5.221, 22.064], [6.455, 3.473, 23.88], [1.202, 6.967, 23.88], [4.619, 6.985, 20.258], [8.895, 3.471, 23.82], [0.478, 3.458, 18.293], [3.596, 5.216, 21.878], [1.88, 8.865, 15.971], [0.878, 1.721, 22.069], [6.456, 6.972, 23.878], [9.991, 0.117, 20.238], [8.363, 5.456, 16.718], [6.539, 0.11, 12.819], [2.108, 1.439, 13.778], [3.508, 3.758, 14.612], [4.978, 1.487, 14.685], [9.63, 5.306, 17.965], [4.572, 0.567, 16.225], [7.381, 6.946, 20.255], [7.138, 5.606, 14.437], [6.372, 2.889, 12.715], [1.451, 7.506, 13.065], [9.5, 1.758, 18.062], [1.675, 6.027, 13.945], [7.11, 5.574, 17.924], [2.64, 5.452, 15.785], [0.327, 3.264, 16.323], [10.022, 3.471, 20.137], [4.093, 1.998, 12.088], [3.59, 2.313, 13.733], [0.081, 9.808, 9.916], [7.469, 5.723, 12.731], [5.612, 7.269, 16.893], [8.083, 4.334, 15.356], [6.68, 1.517, 13.845]]}, "structure_after_r2SCAN": {"cell_angstrom": [10.5, 10.5, 29.0], "elements": "O O Si O Si O Si O O O O Si O Si O O Si O O O O O O Si O O O O Si O O O Si Si Si O O Si O O Si O Si O O Si Si O O Si O Si Si O Si Si O O O O O O O O O O O Si O O Si Si O O Hf Hf O O O Hf Hf O O O O Hf Hf O Hf O Hf Hf O O O O O O O Hf Hf O O O O O O O O O Hf Hf O O O Hf Hf O O Hf O Hf O O O O Hf O Hf Hf O Hf Hf O O O O O Hf O Hf O O O Ge O O O O O Ge O Ge O Ge O O O Th O O O Ge O O Th O Ge", "tags": "000011001110110101010000001100001000010110110011101011110100011001001010111221221112122122212111212211112111122112121222212221112221122212121221111111111111111111111111", "positions_angstrom": [[2.664, 7.051, 7.332], [5.564, 3.476, 7.803], [6.219, 0.589, 6.833], [2.446, 10.055, 8.743], [3.579, 6.544, 11.202], [6.227, 1.774, 10.313], [6.163, 3.412, 6.302], [1.375, 8.033, 5.299], [6.812, 8.191, 12.082], [6.846, 6.461, 10.024], [0.001, 7.56, 11.946], [8.824, 4.387, 7.12], [2.839, 7.714, 12.028], [0.734, 2.039, 12.914], [7.292, 1.156, 7.945], [0.224, 5.351, 10.548], [5.41, 6.345, 5.809], [3.943, 7.072, 9.702], [6.736, 7.254, 5.5], [8.841, 1.314, 10.092], [0.376, 8.959, 7.55], [8.032, 5.595, 7.8], [9.531, 3.603, 8.361], [0.558, 3.048, 8.383], [3.46, 4.846, 8.381], [6.916, 9.828, 6.098], [9.97, 1.996, 13.868], [8.874, 9.984, 11.983], [0.179, 8.973, 5.952], [4.008, 6.889, 5.115], [3.392, 2.081, 8.403], [5.607, 4.732, 5.485], [1.354, 4.299, 10.984], [7.649, 8.38, 6.29], [3.836, 6.4, 8.258], [9.908, 4.815, 5.98], [5.872, 1.86, 5.836], [7.294, 9.684, 11.771], [5.21, 6.528, 7.408], [1.293, 7.666, 9.626], [9.813, 0.297, 10.929], [7.77, 8.082, 7.901], [6.536, 6.672, 11.602], [9.228, 7.202, 9.688], [9.162, 8.438, 5.653], [3.307, 0.58, 7.781], [7.928, 6.808, 8.861], [0.484, 1.088, 11.655], [1.083, 3.534, 12.375], [0.934, 4.253, 5.874], [2.703, 5.175, 11.168], [4.21, 3.451, 8.667], [7.358, 0.926, 9.556], [1.148, 8.981, 14.01], [1.118, 9.14, 8.948], [5.356, 2.669, 11.31], [0.987, 2.714, 5.253], [4.726, 3.688, 10.221], [1.383, 4.032, 7.404], [1.86, 5.415, 5.241], [4.829, 0.07, 7.529], [1.279, 3.148, 9.824], [7.028, 9.941, 10.171], [2.594, 0.757, 6.326], [7.766, 3.491, 6.321], [1.531, 5.108, 18.337], [0.278, 0.039, 5.445], [2.464, 6.873, 5.712], [5.014, 6.235, 11.884], [0.528, 1.597, 7.634], [0.085, 6.953, 10.464], [1.073, 1.298, 6.104], [0.146, 0.206, 16.392], [2.811, 0.15, 15.921], [7.96, 5.474, 19.697], [1.968, 8.893, 23.363], [0.498, 8.896, 21.97], [9.627, 8.884, 18.335], [8.469, 8.904, 21.762], [1.97, 1.891, 23.362], [8.142, 8.754, 19.682], [1.941, 10.619, 19.861], [6.851, 8.709, 18.11], [0.822, 10.644, 23.784], [5.689, 10.141, 16.317], [1.969, 5.389, 23.36], [9.886, 3.642, 22.247], [4.439, 1.475, 17.779], [7.223, 5.394, 23.347], [3.267, 7.142, 23.733], [4.632, 7.143, 22.257], [3.215, 1.766, 19.586], [3.266, 10.642, 23.738], [1.563, 8.977, 18.062], [7.185, 0.286, 19.622], [3.242, 7.715, 15.725], [8.469, 1.893, 21.765], [7.107, 3.618, 19.677], [0.501, 5.392, 21.964], [4.63, 10.643, 22.26], [3.259, 5.569, 19.515], [0.743, 7.124, 16.439], [4.468, 0.153, 20.107], [1.836, 7.141, 19.791], [3.215, 8.897, 21.777], [5.467, 6.046, 14.877], [9.576, 6.999, 20.056], [3.874, 3.643, 19.984], [7.912, 6.962, 15.462], [5.744, 8.894, 21.964], [4.633, 3.642, 22.257], [9.576, 1.785, 15.766], [1.519, 2.143, 18.535], [5.747, 1.891, 21.97], [7.612, 1.578, 15.139], [9.888, 7.143, 22.246], [2.982, 8.826, 19.696], [8.52, 7.146, 23.715], [6.076, 10.641, 23.782], [7.222, 8.894, 23.349], [8.472, 5.395, 21.762], [0.365, 7.221, 18.424], [0.822, 3.643, 23.784], [8.518, 10.646, 23.726], [3.218, 1.89, 21.776], [3.952, 5.854, 17.637], [0.355, 10.662, 18.511], [4.225, 8.914, 18.16], [7.224, 1.892, 23.353], [9.884, 10.646, 22.25], [3.267, 3.639, 23.733], [5.668, 10.29, 18.421], [8.235, 2.031, 19.74], [5.747, 5.394, 21.963], [6.077, 3.647, 23.778], [0.825, 7.14, 23.778], [4.309, 7.154, 20.165], [8.517, 3.645, 23.718], [0.215, 3.616, 18.225], [3.218, 5.389, 21.777], [1.675, 8.998, 15.897], [0.5, 1.894, 21.968], [6.078, 7.145, 23.777], [9.682, 0.284, 20.138], [8.201, 5.615, 16.608], [6.476, 0.151, 12.809], [2.032, 1.52, 13.74], [3.348, 3.878, 14.602], [4.854, 1.628, 14.608], [9.416, 5.458, 17.894], [4.367, 0.736, 16.125], [7.072, 7.116, 20.14], [7.07, 5.743, 14.33], [6.328, 2.942, 12.655], [1.379, 7.602, 13.015], [9.284, 1.903, 17.967], [1.518, 6.118, 13.886], [6.91, 5.778, 17.772], [2.352, 5.539, 15.781], [0.14, 3.435, 16.253], [9.717, 3.627, 20.05], [4.012, 2.111, 12.049], [3.467, 2.471, 13.668], [0.046, 9.847, 9.895], [7.443, 5.762, 12.632], [5.379, 7.416, 16.757], [7.923, 4.444, 15.291], [6.564, 1.586, 13.798]]}, "run_times": ["melt and quench of 2 cells with the learned potential PET-MAD, 64 runs (168 atoms): 2,076 to 5,942 s each on 4 vCPUs (AMD EPYC, Intel Xeon).", "r²SCAN relaxation, 127 runs (168 atoms): 163 to 1,431 s each on 16 vCPUs (AMD EPYC, Intel Xeon).", "HSE06 single point, 4 runs (168 atoms): 518 to 877 s each on 16 vCPUs (AMD EPYC, Intel Xeon)."]}